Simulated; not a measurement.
{"formula": "Ba2HfO4", "space_group": "I4/mmm", "property": "point defect", "of": {"defect": "Cl on O's site", "site": ["O", "4e", 0, 0, 0.1561]}, "method": {"name": "HSE06 supercell at one k-point, with the atoms held where r²SCAN left them after a search in PBEsol, and corrected for its size", "program": "VASP 6.6.1, with our DFT code for the band gap and the permittivities, and pydefect 0.10.1 for the correction", "known_error": "Twenty donors' levels were 0.13 eV from measured ones on average, but the eight deeper than 0.1 eV were 0.3 off and the worst 1.2."}, "notes": ["Only the nearest neighbours are listed, so longer bonds may be left out.", "The remaining notes are on the crystal's structure and ground state.", "The gap in r²SCAN is typically 20 to 30% too narrow, by our tests."], "caution": "Some of these results are doubtful; see the notes after them.", "structure": {"cell": {"a": 4.166, "c": 13.482}, "sites": [["Ba", "4e", 0, 0, 0.3524], ["Hf", "2a", 0, 0, 0], ["O", "4c", 0, 0.5, 0], ["O", "4e", 0, 0, 0.1561]], "relaxed_in": "r²SCAN", "starting_structure": "a calculated one from the Materials Project"}, "values": {"host_band_gap_eV": 4.85, "stable_charges": [1, 0], "transition_levels": [{"charges": "+1/0", "above_valence_band_eV": 4.85, "below_conduction_band_eV": 0.0, "kind": "shallow donor"}]}, "ground_state": {"method": "r²SCAN", "program": "our DFT code", "energy_above_hull_meV_per_atom": 0, "magnetic_order": "none"}, "notes_on_the_results": {"notes": ["Charges from +1 to −1 were calculated, in a supercell of 63 atoms whose images lie 11.1 Å apart. There, at one mean-value k-point, away from Γ, VASP relaxed eight defect structures with PBEsol, and then, with r²SCAN, the best at each charge that the defect held. A relaxation stops, often at its first step in the second functional, once it is predicted to gain under 4 meV more in the first or 8 meV in the second, and that gain is counted. One that runs out of steps may have up to 50 meV left. The size correction (after Kumagai and Oba) uses a static permittivity of 19 to 34 by axis. Of two sites it is on the one that is lowest at a charge of +1, by 2.28 eV in PBEsol. Its other charges were started only there, and on another site its levels may differ.", "VASP then ran HSE06 on two of the defect's structures and on the perfect cell, with the atoms held. Those are the states that were stable in r²SCAN or might become so, and the hybrid hasn't tested any other charge. The valence-band top is the perfect cell's highest level, moved by r²SCAN's step from its k-point to the true top, and the gap of 4.9 eV is HSE06's by our DFT code. These values leave out spin–orbit coupling, which hardly changes the ground state's gap.", "As the Fermi level rises through the gap, the defect's charge goes from +1 to 0. (+1/0) is shallow: no deeper state of its electron was found, and a hydrogen-like model with a calculated band mass of 0.51 free-electron masses binds it by under 0.01 eV. No negative state was found to be stable in the gap.", "Counting from the valence-band top, the study from r²SCAN's energies, in the same gap, has (+1/0) shallow, under 0.01 eV from the conduction-band bottom by a hydrogen-like model.", "At a charge of +1, it has 1 Hf at 2.59 Å, 5 Ba at 2.78 to 3.08 Å and 4 O at 3.09 to 3.12 Å, where O had 1 Hf at 2.10 Å, 5 Ba at 2.65 to 2.95 Å and 4 O at 2.96 Å.", "In HSE06 some of the charge is in a band at a charge of 0, so that state is left out.", "At a charge of −1 the extra electrons spread widely from each of the search's usual starting structures that settled in PBEsol, whose conduction band lies too low. So three distorted starting structures were relaxed again at a k-point where that band lies 0.11 eV higher. None gave a settled structure with those electrons localised in the gap. A DX centre isn't ruled out.", "These further numbers aren't settled. A state at a charge of 0 isn't counted, since some of the charge is in a band. If it is counted, then by HSE06's own states, at +1 and 0, (+1/0) lies 0.15 eV inside the conduction band. The energy of so spread an electron depends on the cell. At its one k-point, the perfect crystal's lowest empty level lies 0.46 eV above the conduction-band bottom, and the electron gains up to 0.12 eV by exchange with itself.", "A shallow level's depth isn't the hybrid's own, since the model takes its mass and permittivity from the study in r²SCAN. HSE06 often makes so wide a gap too narrow, by a few tenths of an eV or, in the widest, by over 2 eV, so levels may lie further from one edge or both than is given, and one just inside the true gap may be missed."]}, "run_times": {"this_property": ["Our DFT code, r²SCAN single point (7 atoms, 72 k-points): 5 s on 4 vCPUs (AMD EPYC).", "Our DFT code, HSE06 single point with band energies (7 atoms, 75 k-points, bands at 6 k-points): 46 s on 16 vCPUs (AMD EPYC).", "Our DFT code, r²SCAN single point with band energies (7 atoms, 147 k-points, bands at 4 k-points): 6 s on 4 vCPUs (AMD EPYC).", "Our DFT code, r²SCAN DFPT Γ-point phonons, permittivity and Born charges with their ground state (7 atoms, 72 k-points, further k-points of its own for the field's response): 35 s on 4 vCPUs (AMD EPYC).", "pydefect, finite-size charge corrections, 9 runs: 2 to 3 s each on 4 vCPUs (AMD EPYC), summing to 19 s.", "Its runs, timed or not, include those on the perfect crystal, and the semilocal search for the defect's structures."]}}